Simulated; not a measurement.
{"formula": "CrSi2", "space_group": "P6_222", "property": "thermal expansion", "method": {"name": "the quasi-harmonic approximation to first order (Grüneisen's relation), by finite displacements in r²SCAN", "program": "The DFT code for the forces and stresses, with our own scripts for the phonons and their sums", "known_error": "In our test of r²SCAN on 31 insulators without moments, mostly simple and all bonded in three dimensions, the mean coefficient near 300 K was typically 9% from the measured one, and nine in ten were within 20%, while the seven whose axes were compared, all uniaxial, were typically 1 × 10⁻⁶/K off along an axis and 4 at worst, which a crystal that expands more may exceed."}, "notes": ["The phonons are frozen waves at 2 special wavevectors, in supercells of up to 36 atoms, with the crystal pulled and pushed by up to 0.8%.", "The modes and the stiffness are kept as at 0 K, so above 300 K a real crystal's coefficient usually rises further than these do.", "The full quasi-harmonic approximation, which lets the crystal soften as it swells and here, as a simplification, takes each frequency as a straight line in the strain, tends to overshoot in insulators.", "The listed modes are at the volume of 0 K, and their Grüneisen parameters are for pressure from all sides. A single mode's is less sure than a group's, above all at a low frequency.", "Left out are defects, melting and other changes of phase, and any anharmonicity beyond the modes' shift with strain.", "A mean coefficient is over the directions, and at one temperature unless a range is named. The bulk moduli are Reuss's bound. Those at 0 and 300 K are the static lattice's at those temperatures' volumes, so they have only the softening that comes from swelling. The modes are grouped by frequency, and their Grüneisen parameters are weighted by heat capacity. Those, the thermal pressures and any compliances are at the volume of 0 K with zero-point motion, and the mean coefficient is the thermal pressure over three times the modulus there.", "Wavevectors q are in the reciprocal axes of the conventional cell.", "The remaining notes are on the crystal's structure and ground state.", "A real form can lie above another if it is made at high pressure or temperature. DFT can also misrank two forms, as r²SCAN puts rutile above anatase, and hcp Co above bcc.", "r²SCAN puts the magnetic metals Cr, Fe and Co too low in energy beside many of their compounds, so one that has been made can seem unstable, most of all where that element is among its competing phases.", "In an intermetallic compound, boride, carbide or silicide of a transition metal, the gap in r²SCAN can be too wide as well as too narrow."], "caution": "The crystal's structure or ground state is in some doubt; see the notes after the results.", "structure": {"cell": {"a": 4.365, "c": 6.314}, "sites": [["Cr", "3c", 0.5, 0, 0], ["Si", "6i", 0.1662, 0.3324, 0]], "relaxed_in": "r²SCAN", "starting_structure": "a measured one from the Crystallography Open Database"}, "values": {"mean_linear_expansion_at_300_K_1e-6_per_K": 7.5, "expansion_by_axis_at_300_K_1e-6_per_K": {"a": 8.0, "b": 8.0, "c": 6.5}, "thermal_pressure_by_axis_at_300_K_MPa_per_K": {"a": 4.8, "b": 4.8, "c": 4.6}, "compliances_at_0_K_per_TPa": {"S11 + S12": 2.2, "S13": -0.54, "S33": 2.53}, "mean_linear_expansion_by_temperature_1e-6_per_K": {"100 K": 2.2, "200 K": 5.9, "300 K": 7.5, "400 K": 8.2, "500 K": 8.6, "700 K": 8.9, "1000 K": 9.1, "1300 K": 9.2}, "mean_linear_expansion_from_300_to_1000_K_1e-6_per_K": 8.7, "fully_quasi_harmonic_expansion_at_300_K_1e-6_per_K": 7.7, "mean_gruneisen_parameter_at_300_K": 1.65, "mean_frequency_by_third_of_the_modes_cm-1": {"lowest": 229, "middle": 330, "highest": 432}, "gruneisen_parameter_by_third_of_the_modes": {"lowest": 1.6, "middle": 1.7, "highest": 1.7}, "part_of_mean_expansion_by_third_of_the_modes_1e-6_per_K": {"lowest": 2.7, "middle": 2.6, "highest": 2.2}, "thermal_pressure_at_300_K_MPa_per_K": 4.7, "zero_point_swelling_percent_of_volume": 0.66, "volume_at_300_K_Å3_per_atom": 11.69, "density_at_300_K_g_per_cm3": 5.12, "static_bulk_modulus_GPa": 216, "bulk_modulus_at_0_K_GPa": 211, "bulk_modulus_at_300_K_GPa": 208, "heat_capacity_at_constant_pressure_at_300_K_J_per_K_mol_atoms": 20.4, "specific_heat_at_300_K_J_per_g_K": 0.565, "calculated_wavevectors": [{"at": "q = (0, 0, 1/4)", "percent_of_zone": 25.0, "modes_as_cm-1_and_gruneisen_parameter": [[74, 0.8], [74, 0.8], [120, 1.8], [189, 0.64], [209, 1.16], [219, 1.33], [262, 1.46], [269, 1.71], [308, 1.99], [308, 1.86], [314, 1.6], [324, 1.84], [337, 1.83], [340, 1.97], [342, 1.53], [367, 1.69], [369, 1.6], [372, 1.67], [378, 1.9], [380, 1.76], [419, 1.8], [421, 1.66], [431, 1.61], [432, 1.67], [479, 1.41], [502, 1.6], [503, 1.52]]}, {"at": "q = (1/2, 0, 1/4)", "percent_of_zone": 75.0, "modes_as_cm-1_and_gruneisen_parameter": [[207, 1.64], [209, 1.46], [223, 1.85], [232, 1.71], [240, 1.66], [250, 1.7], [252, 1.98], [281, 1.48], [288, 1.69], [295, 1.85], [298, 1.71], [312, 1.63], [318, 1.55], [318, 1.88], [332, 1.52], [335, 1.65], [355, 1.64], [367, 1.73], [368, 1.74], [384, 1.79], [403, 1.77], [424, 1.76], [425, 1.83], [441, 1.58], [447, 1.63], [480, 1.49], [491, 1.58]]}]}, "measured": ["The measured bulk modulus is 172 GPa, at room temperature, from the elastic constants, on a single crystal (quoted by Hermet et al., RSC Advances, 2015).", "The measured linear thermal expansion is 7.51 × 10⁻⁶/K, along c, from room temperature to 800 K, by x-ray diffraction, on a polycrystal (Dasgupta et al., Journal of Applied Physics, 2008). Expansion usually quickens as a crystal warms, so a value that takes in higher temperatures tends to lie above the one at 300 K.", "The measured linear thermal expansion is 14.58 × 10⁻⁶/K, in the basal plane, from room temperature to 800 K, by x-ray diffraction, on a polycrystal (Dasgupta et al., Journal of Applied Physics, 2008). Expansion usually quickens as a crystal warms, so a value that takes in higher temperatures tends to lie above the one at 300 K.", "Measured: density 5 g/cm³ (C40, pycnometry).", "Measured: density 5 g/cm³ (300 K).", "Measured: density 4910 kg/m³ (C40).", "Measured: heat capacity 63.58 J/(mol K) (298.15 K).", "Measured: heat capacity 63.75 J/(mol K) (300 K).", "Measured: linear thermal expansion coefficient 13 10⁻⁶/K (hexagonal).", "Measured: linear thermal expansion coefficient 9.2 10⁻⁶/K (in the basal plane, 293 to 873 K).", "Measured: linear thermal expansion coefficient 7.4 10⁻⁶/K (along c, 293 to 873 K).", "Measured: volume 12.02 Å³/atom (diffraction)."], "ground_state": {"method": "r²SCAN", "program": "dft", "energy_above_hull_meV_per_atom": 21, "magnetic_order": "none"}, "notes_on_the_results": {"notes": ["As a check, a set that samples the zone more coarsely (one special wavevector, in a supercell of 18 atoms) gives a mean coefficient of 7.7 × 10⁻⁶/K and a mean Grüneisen parameter of 1.70, both at 300 K. Along an axis the two sets' coefficients differ by up to 0.5 × 10⁻⁶/K. Both sets were chosen by the learned potentials PET-OMAD and PET-MAD, which give 8.2 and 9.7 × 10⁻⁶/K for the mean coefficient at 300 K, on structures that the potentials relaxed and DFT didn't.", "In the coarser set of wavevectors, the Grüneisen parameters of the groups of modes differ by up to 0.16, and their mean frequencies by up to 5%.", "No mode at these wavevectors has a negative Grüneisen parameter.", "In DFT the crystal has no imaginary mode at the wavevectors that were calculated for these numbers, near the volume that zero-point motion gives it. It is stable throughout the zone in the learned potentials PET-OMAD, PET-MAD and PET-OMat, on structures that the potentials relaxed and DFT didn't.", "A separate calculation of its harmonic spectrum, by frozen waves, found no imaginary mode at its own wavevectors.", "The remaining notes are on the crystal's structure and ground state.", "The crystal lies 21 meV per atom above another structure of this formula, one from the Materials Project in space group I4/mmm."]}, "run_times": {"this_property": ["The learned potential PET-OMAD, relaxation, and quasi-harmonic phonons in supercells (9-atom unit cell): 1.7 min on 4 vCPUs (AMD EPYC).", "The learned potential PET-MAD, relaxation, and quasi-harmonic phonons in supercells (9-atom unit cell): 3.2 min on 4 vCPUs (AMD EPYC).", "The learned potential PET-OMat, relaxation, and quasi-harmonic phonons in supercells (9-atom unit cell): 1.8 min on 4 vCPUs (AMD EPYC).", "r²SCAN single point, 12 runs (9 atoms, 700 k-points): 20 to 23 s each on 4 vCPUs (Intel Xeon), summing to 4.3 min.", "r²SCAN single point, 76 runs: from 18 s (18 atoms, 288 k-points) to 3.7 min (36 atoms, 144 k-points) on 16 vCPUs, summing to 1.7 h.", "Together these used 28 vCPU-hours."]}}